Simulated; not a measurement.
{"formula": "MoO3", "space_group": "Pnma", "property": "the electronic and static permittivities, Born charges and optical vibrations at Γ", "method": {"name": "the dielectric response, starting from the crystal as relaxed in RPBE", "program": "our DFT code", "run_in": "RPBE", "as_run": ["Our DFT code calculated the response to a field and the vibrations at Γ by perturbation theory in RPBE, for the relaxed crystal."], "by_quantity": ["birefringence: RPBE, of the electrons alone, at long wavelengths; in size", "refractive index: RPBE, of the electrons alone, at long wavelengths"], "in_general": "Perturbation theory gives the electronic permittivity and, except in most magnets, the Born charges. Where it can't take the ground state's functional, another stands in. Harmonic vibrations give the ions' part. Against measurements, r²SCAN's electronic permittivity was typically 5% off (HSE06's 2%), at worst 31% high or 66% low, and the top frequency 3%. Across 120 crystals, r²SCAN's static permittivity was typically 4% off below 20, and 21% above. Our DFT code gives the electrons' response and force constants. A repeat uses VASP. Our own scripts take slopes where runs give only forces or Berry phases, impose symmetry and sum rules, find the modes, and apply Gonze and Lee's formulas."}, "notes": ["Our DFT code calculated the response to a field and the vibrations at Γ by perturbation theory in RPBE, for the relaxed crystal."], "caution": "Some of these results are doubtful; see the notes after them.", "structure": {"cell": {"a": 18.209, "b": 3.659, "c": 4.037}, "sites": [["Mo", "4c", 0.0874, 0.25, 0.0772], ["O", "4c", 0.076, 0.25, 0.5074], ["O", "4c", 0.1793, 0.25, 0.0331], ["O", "4c", 0.4445, 0.25, 0.4945]], "relaxed_in": "RPBE", "starting_structure": "a measured one from the Crystallography Open Database"}, "values": {"electronic_permittivity": 3.94, "static_permittivity": 11.0, "refractive_index": 1.984, "birefringence": 0.559, "lowest_optical_vibration_at_Γ_in_cm⁻¹": 10, "highest_vibration_at_Γ_without_the_longitudinal_shift_in_cm⁻¹": 1015, "highest_vibration_at_Γ_with_the_longitudinal_shift_in_cm⁻¹": 1015}, "notes_on_the_results": {"notes": ["Electronic permittivity ε∞, with the ions held: 2.77 along a, 4.95 along b and 4.09 along c, with a mean of 3.94. Well below the gap and above the vibrations, the mean gives a refractive index of 1.984, and the birefringence is 0.559. Light that passes straight through the layers has indices of 2.022 and 2.225, which differ by 0.203.", "Born charges in e, as means over directions: Mo +5.49 (principal values +2.98, +5.89 and +7.59), O1 −1.91 (principal values −4.26, −1.09 and −0.38), O2 −0.86 (principal values −1.65, −0.47 and −0.47), O3 −2.71 (principal values −6.03, −1.29 and −0.82).", "Static permittivity, with the ions free and the cell held: 3.46 along a, 22.4 along b and 7.08 along c, with a mean of 11.0. For a field straight across the layers it is 3.46. Of the 7.04 that the ions add to the mean, 2.74 comes from the vibration at 273 cm⁻¹ (kinetic energy 71% O and 29% Mo), 1.95 from that at 496 cm⁻¹ (96% O) and 1.13 from that at 185 cm⁻¹ (100% O). The polar vibrations' mean frequency, weighted by what each adds and taken over inverse squares, is 291 cm⁻¹.", "Optical vibrations at Γ, without the longitudinal shift, run from 10 to 1015 cm⁻¹, and number 45. The lowest one's kinetic energy is 67% Mo and 33% O, and the highest one's 85% O and 15% Mo. With the field that a long polar wave brings, the highest frequency in any direction is 1015 cm⁻¹.", "The lowest frequency is too near zero to tell whether the crystal would distort, since for such a vibration a real one under 20 cm⁻¹ can't be told from an imaginary one."], "on_the_method": {"caveats": ["The lowest frequency is too near zero to tell whether the crystal would distort, since for such a vibration a real one under 20 cm⁻¹ can't be told from an imaginary one.", "Its layers, chains or molecules are all but unbound in this functional, so its volume probably depends on where the relaxation stopped."]}}, "run_times": {"this_calculation": ["Our DFT code, RPBE DFPT Γ-point phonons, permittivity and Born charges with their ground state (16 atoms, 40 k-points, 160-point k-mesh for the field's response in a reduced basis): 66 s on 16 vCPUs (AMD EPYC)."]}}